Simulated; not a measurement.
{"formula": "TaMn2Pt3", "space_group": "P4/mmm", "property": "electric field gradients and quadrupole couplings", "method": {"name": "r²SCAN", "program": "dft", "known_error": "In our tests on 74 crystals, none a known magnet or with a U, 83 quadrupole couplings lay typically 10% from the measured ones, but small ones can be far off, and in four salts with nearly degenerate d orbitals Fe's Mössbauer splittings were mostly 1.6 to 3 times too large."}, "notes": ["Spin–orbit coupling is left out, which can move the gradients at and beside Ta and Pt. In our tests it moved some heavy elements' by next to nothing, and Bi's in Bi₂Se₃ by over half.", "The gradients are those of the magnetic state, whose order, uneven filling of the orbitals or slight distortion can give a site a gradient or an asymmetry that the structure's symmetry forbids.", "The remaining notes are on the crystal's structure and ground state.", "r²SCAN can give a metal moments that are too large, or that the real one lacks, and can choose the wrong order.", "r²SCAN's large moments on Mn made several metals' volumes over 5% too large in our tests."], "caution": "Some of these results are doubtful; see the notes after them.", "structure": {"cell": {"a": 2.826, "c": 11.428}, "sites": [["Ta", "1a", 0, 0, 0], ["Mn", "2g", 0, 0, 0.3394], ["Pt", "1d", 0.5, 0.5, 0.5], ["Pt", "2h", 0.5, 0.5, 0.1733]], "relaxed_in": "r²SCAN", "starting_structure": "a calculated one from the Alexandria database"}, "values": {"sites": null}, "ground_state": {"method": "r²SCAN", "program": "dft", "energy_above_hull_meV_per_atom": 6, "magnetic_order": "antiferromagnetic"}, "notes_on_the_results": {"notes": ["The gradients are for atoms at rest. Vzz is the tensor's principal value of largest size, in 10²¹ V/m², and η its asymmetry. A site's number counts its element's sites in the structure's order. None is given as a value, since a gradient at Pt didn't settle.", "At Pt1, Vzz = +12.6 along c and η = 0.", "The gradient at Pt2 didn't settle, since its Vzz of about −0.44 changes by 0.41 on a coarser mesh of k-points.", "By Löwdin's projections, Pt1's d orbitals hold 9.14 electrons, and dxy + dx²−y² − (dxz + dyz)/2 − dz² is −0.05, with z along the axis of Vzz. These counts move charge from anions to cations, so they compare only between sites with like neighbours, and to about 0.03 electron. A positive imbalance makes Vzz more positive, but uneven p orbitals, which aren't counted, often outweigh it.", "Vzz at other sites: Ta +2.25, Mn −0.74.", "At another element's site that isn't called unsure, a coarser mesh of k-points may change the gradient by up to a quarter, or by 0.04 × 10²¹ V/m² where it is small."]}, "run_times": {"this_property": ["r²SCAN single point with electric field gradients, 2 runs (12 atoms, spin-polarised, 800 eV cutoff): 24 s (968 k-points) and 34 s (486 k-points) on 16 vCPUs.", "r²SCAN single point (12 atoms, 486 k-points, spin-polarised): 19 s on 16 vCPUs (AMD EPYC).", "Together these used 21 vCPU-minutes."]}}